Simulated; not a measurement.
{"formula": "CrTa3(PO4)6", "space_group": "R3", "property": "magnetic ground state among collinear orders", "method": {"name": "r²SCAN+U (U = 1 eV on Cr)", "program": "dft", "known_error": "On oxides and halides with a U in our tests, it told rightly whether a magnet has a net moment or is an antiferromagnet in 158 of 184, missed measured ordered moments by 0.3 μB on average, and gave an order to 10 of 11 that really have none. Its competing phases and elements may have used one too. Put on one zero, their energies agreed within 0.13 meV per atom in nine of ten, but about one magnetic run in fifty ended in another state."}, "notes": ["The moments are spins alone, and a site's is that within a sphere whose radius is about 0.4 of its atom's shortest bond.", "The values with spin–orbit coupling rest on a further run, with no atom moved and the spins started along c. All the others leave it out.", "In our tests on oxides, the gap in r²SCAN with a U missed measured ones by 0.5 eV on average, and was about as often too wide as too narrow."], "caution": "Some of these results are doubtful; see the notes after them.", "structure": {"cell": {"a": 8.597, "c": 22.245}, "sites": [["Cr", "3a", 0, 0, 0.0007], ["Ta", "3a", 0, 0, 0.2158], ["Ta", "3a", 0, 0, 0.4986], ["Ta", "3a", 0, 0, 0.7132], ["P", "9b", 0.0041, 0.2795, 0.104], ["P", "9b", 0.0078, 0.7176, 0.6073], ["O", "9b", 0.0115, 0.8194, 0.2649], ["O", "9b", 0.0155, 0.8235, 0.5504], ["O", "9b", 0.0492, 0.2107, 0.7608], ["O", "9b", 0.0576, 0.2098, 0.0511], ["O", "9b", 0.1525, 0.4749, 0.1158], ["O", "9b", 0.1608, 0.4725, 0.8289], ["O", "9b", 0.1818, 0.7223, 0.6156], ["O", "9b", 0.1749, 0.7113, 0.3272]], "relaxed_in": "r²SCAN+U (U = 1 eV on Cr)", "starting_structure": "a guess, made by putting other elements into another crystal's structure, and relaxing or resizing it with learned potentials"}, "values": {"magnetic_order": "ferromagnetic", "kind_of_order_is_decided_in_this_method": false, "net_moment_μB_per_formula_unit": 3.0, "magnetisation_T": 0.074, "site_moments_μB": {"Cr": 2.43}, "with_spin_orbit": {"sizes_of_spin_moments_μB": {"Cr": 2.43}, "net_spin_moment_μB_per_formula_unit": 3.0}, "without_it_on_the_same_k_points": {"sizes_of_spin_moments_μB": {"Cr": 2.43}, "net_spin_moment_μB_per_formula_unit": 3.0}}, "ground_state": {"method": "r²SCAN+U", "program": "dft", "energy_above_hull_meV_per_atom": 0}, "notes_on_the_results": {"notes": ["The magnetic order is undecided, since the lowest states are too close to rank with confidence. One of them has opposed spins and no net moment, and the values are for another. The spins lie 8.6 Å or more apart and hardly couple, so they would be paramagnetic at all but the lowest temperatures.", "This is the lowest state found from five collinear starts. With the full k-points, and relaxed only where that promised a gain, the best other state, in which the share of Cr–Cr pairs that are opposed is none at 8.60 Å and all at 8.92 Å, lies within 0.1 meV per Cr of it."]}}